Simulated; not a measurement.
{"formula": "MgTiO3", "space_group": "R-3", "property": "how the gap and the moments change with volume and pressure", "method": {"name": "a calculation under pressure, starting from the crystal as relaxed in optB88-vdW", "program": "VASP 6.6.1", "run_in": "optB88-vdW", "as_run": ["VASP calculated the response to pressure, in optB88-vdW."], "in_general": "The crystal is held at 2% less and more volume, or 1% if its gap is narrow, with its shape and atoms relaxed, in the ground state's own method and magnetic order. The gap is that method's own, and not a hybrid's. No slope counts where the two sides differ widely, as when another band edge or spin state takes over. Our DFT code or VASP gives each cell's forces, stress, moments and levels. Our DFT code relaxes the atoms, and our own scripts do so for VASP, whose stress they correct for its cutoff. They also choose the cells and take differences."}, "values": {"gap's_slope_with_the_logarithm_of_the_volume_in_eV": -1.66, "gap's_slope_with_pressure_in_meV_per_GPa": 9.9, "least_direct_gap's_slope_with_the_logarithm_of_the_volume_in_eV": -1.76, "growth_of_the_moments_for_1%_more_volume_in_%": null, "bulk_modulus_under_hydrostatic_pressure_in_GPa": 167}, "structure": {"cell": {"a": 5.077, "c": 13.947}, "sites": [["Mg", "6c", 0, 0, 0.1452], ["Ti", "6c", 0, 0, 0.3563], ["O", "18f", 0.0173, 0.371, 0.9199]], "relaxed_in": "optB88-vdW", "starting_structure": "a measured one from the Crystallography Open Database"}, "notes_on_the_results": {"notes": ["VASP calculated the response to pressure, in optB88-vdW.", "Under pressure: with 2% less and more volume (steps of 0.02 in ln V), and the shape and atoms relaxed, the pressure changes by +3.49 and −3.21 GPa, which is a bulk modulus of 167 GPa. Each 1% of volume changes a by 0.28% and c by 0.44%.", "The optB88-vdW gap changes by +35 meV when squeezed and by −31 meV when stretched, so dE/d ln V is −1.66 eV and dE/dP is 9.9 meV per GPa.", "The least direct gap changes by +37 meV when squeezed and by −33 meV when stretched, so its dE/d ln V is −1.76 eV and its dE/dP is 10.5 meV per GPa."]}, "run_times": {"this_calculation": ["The learned potential PET-OMat, finite-difference Hessian to precondition DFT's relaxation, 5 runs (10 atoms): 8 to 9 s each on 4 vCPUs (AMD EPYC), summing to 42 s.", "VASP, optB88-vdW relaxation in a fixed cell, 5 runs (10 atoms, 432 k-points, 2 steps): 2.3 to 4.2 min each on 16 vCPUs, summing to 14 min.", "VASP, optB88-vdW single point with band energies, 3 runs (10 atoms, 98 k-points): from 52 s (bands at 41 k-points) to 90 s (bands at 45 k-points) on 16 vCPUs, summing to 3.5 min.", "Together these used 4.7 vCPU-hours."]}}